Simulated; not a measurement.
{"formula": "MgPtGa", "space_group": "P6_3/mmc", "property": "relaxed structure and formation energy", "method": {"name": "r²SCAN", "program": "our DFT code", "known_error": "On alloys and other crystals with few anions or none in our tests, it missed measured formation enthalpies by 0.05 eV per atom and volumes by 1.5% on average. Its competing phases and elements may have used any of our builds. Put on one zero, their energies agreed within 0.13 meV per atom in nine of ten, but about one magnetic run in fifty ended in another state."}, "notes": ["A learned potential took the relaxation's first steps, and DFT finished it. No distortion of lower symmetry was looked for, except any that an order of spins or orbitals brings, so the crystal may be unstable against one.", "The values with spin–orbit coupling rest on a further run, with no atom moved. All the others leave it out. In our tests on six compounds, our DFT code and VASP differed by 0.01 eV per atom on average in the coupling's effect on the formation energy.", "The hull is built from a list of measured and predicted phases of these elements, in the same method. Most of those were relaxed by a learned potential and then loosely by DFT, which in a few left the potential's cell as it was.", "In our tests the cohesive energies of 22 transition metals missed by 0.4 eV per atom on average, and a compound carries its elements' errors in proportion.", "The states at the Fermi level are averaged over about 0.1 eV.", "The formation energy is relative to hcp Mg, fcc Pt and α-Ga."], "values": {"formation_energy_eV_per_atom": -0.729, "energy_above_hull_meV_per_atom": 54, "cohesive_energy_eV_per_atom": 4.14, "band_gap_eV": 0.0, "states_at_fermi_level_per_eV_per_atom": 0.29, "unenhanced_sommerfeld_coefficient_mJ_per_K2_per_mol_of_atoms": 0.69, "density_g_per_cm3": 9.89, "volume_Å3_per_atom": 16.19, "magnetic_order": "none", "formation_energy_with_spin_orbit_eV_per_atom": -0.704, "band_gap_with_spin_orbit_eV": 0.0, "states_at_fermi_level_with_spin_orbit_per_eV_per_atom": 0.3, "dimensions_of_bonding": 3, "is_polar": false, "nearest_neighbours_Å": {"Pt–Ga": 2.52, "Mg–Pt": 2.92}, "neighbours": {"Mg": "6 Pt at 2.92 Å, 6 Ga at 2.92 Å and 2 Mg at 2.94 Å", "Pt": "5 Ga (3 at 2.52 and 2 at 2.94 Å) and 6 Mg at 2.92 Å", "Ga": "5 Pt (3 at 2.52 and 2 at 2.94 Å) and 6 Mg at 2.92 Å"}, "shortest_distances_of_other_pairs_Å": {"Pt–Pt": 3.87, "Ga–Ga": 3.87}, "lowest_mixture_of_other_formulas": [{"formula": "Mg2Pt2Ga3", "space_group": "C2/m", "share_of_atoms": 0.583, "formation_energy_eV_per_atom": -0.694, "structure_is_from": "Alexandria"}, {"formula": "Mg2Pt2Ga", "space_group": "Immm", "share_of_atoms": 0.417, "formation_energy_eV_per_atom": -0.836, "structure_is_from": "Alexandria"}], "energy_above_that_mixture_meV_per_atom": 25}, "structure": {"cell": {"a": 4.37, "c": 5.873}, "sites": [["Mg", "2a", 0, 0, 0], ["Pt", "2c", "1/3", "2/3", 0.25], ["Ga", "2d", "1/3", "2/3", 0.75]], "relaxed_in": "r²SCAN", "before_relaxation": {"source": "a calculated one from the Alexandria database", "space_group": "P6_3/mmc", "cell": {"a": 4.42, "c": 5.863}, "sites": [["Mg", "2a", 0, 0, 0], ["Pt", "2c", "1/3", "2/3", 0.25], ["Ga", "2d", "1/3", "2/3", 0.75]]}}, "notes_on_the_results": {"notes": ["The crystal lies 54 meV per atom above another structure of this formula, one built by analogy with a form of CaPtGa, in space group Pnma. That structure has a formation energy of −0.782 eV per atom and 16.8 Å³ per atom, and is listed with 12 atoms in its primitive cell. On its own mesh of k-points, that structure's gap is zero in r²SCAN.", "No lower state came from starting with parallel spins."]}, "run_times": {"relaxation_and_ground_state": ["The learned potential PET-MAD, first guess at the structure, which DFT may not use (6 atoms): 13 s on 4 vCPUs (AMD EPYC).", "Our DFT code, r²SCAN single point, 5 runs (6 atoms): from 5 s (384 k-points, light settings) to 9 s (1,296 k-points) on 4 vCPUs, summing to 31 s.", "Our DFT code, r²SCAN relaxation (6 atoms, 567 k-points, 5 steps): 8 s on 4 vCPUs (Intel Xeon).", "Our DFT code, r²SCAN relaxation (6 atoms, 1,296 k-points, 5 steps): 5 s on 16 vCPUs (AMD EPYC).", "Our DFT code, r²SCAN single point with band energies (6 atoms, 567 k-points, bands at 182 k-points): 6 s on 4 vCPUs (AMD EPYC).", "Our DFT code, r²SCAN single point with density of states (6 atoms, 245 k-points, 1,960-point k-mesh for the density of states): 6 s on 4 vCPUs (AMD EPYC).", "Our DFT code, r²SCAN+SOC single point with density of states (6 atoms, 245 k-points, 1,960-point k-mesh for the density of states): 15 s on 16 vCPUs (Intel Xeon).", "Together these used 9.6 vCPU-minutes."]}}